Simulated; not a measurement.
{"material": "amorphous Al₃₉Hf₂₅Sr₂₁Y₁₅ oxide", "nominal_atomic_percent": {"Al": 15.48, "Hf": 9.92, "O": 60.32, "Sr": 8.33, "Y": 5.95}, "how_its_cells_were_made": "The learned potential PET-MAD-S 1.6 cooled 6 melts of about 101 atoms (starting temperature 4100 to 4400 K) at 90 to 98 K/ps, with its pressure corrected to DFT's, to 45% of their starting temperature, and then to 300 K in a few ps. VASP, in r²SCAN+rVV10 without spin, then relaxed each glass's atoms and volume at 0 K. Springs kept the hot anions from pairing. So fast a quench leaves more disorder than a real glass has, and the composition may really crystallise or unmix.", "cells": 6, "density": {"method": "The volume that VASP's r²SCAN+rVV10 gave after the learned potential's quench.", "known_error": "It was 4% from the measured density (root mean square) in 45 oxide glasses and dense films.", "g_per_cm3": 5.47}, "thermal_conductivity": {"method": "Calculated by the harmonic theory of Allen and Feldman, in r²SCAN+rVV10 without spin, by our plane-wave PAW DFT code. That relaxed each cell's atoms again at its volume, to 0.003 eV/Å, and found its force constants by perturbation theory, at 500 eV and Γ. They were interpolated to 4×4×4 wavevectors, with the long-ranged forces of the Born charges. A mode's diffusivity sums its couplings to the others by the heat flux, and we gave that sum's delta function a Gaussian's standard deviation of 1.1 to 1.2 meV, which is four spacings of the lower half of the modes. The modes have Bose–Einstein statistics, and the structure is frozen at every temperature. Anharmonicity, the long free paths of sound waves, any electrons' heat and a film's interfaces are left out.", "known_error": "It usually reads low, and it failed its check on films. For about 55 bulk oxide glasses at room temperature, it gave a median 0.8 of the measured value, and 0.65 to 1.1 for eight in ten. About a quarter of those were measured as diffusivities, which we multiplied by our own heat capacities. For 19 oxide and nitride films the median was 0.8 too, but that range was 0.5 to 1.6, and it predicted the changes between one laboratory's films no better than assuming none. In–Zn and In–Ga–Zn oxides read 0.45 to 0.75, and no oxide of Hf or Zr could be checked. Other temperatures are nearly unchecked, and the cold values can be much lower still, as Si₃N₄'s was at 100 K.", "numerical_tests": "In tests on three to fourteen oxide cells each, other k-points, a higher cutoff or HSE06 moved the value at 300 K by under 2%. Twice the atoms moved Al₂O₃'s by 2%, and SiO₂'s by −1 ± 8%. VASP's force constants, with our own sum, agreed within 3% in two cells.", "cautions": ["Some of these results are doubtful; see the notes after them."], "at_300_k_w_per_m_k": 0.766, "its_standard_error_over_the_cells": 0.02, "by_cell_at_300_k_w_per_m_k": {"1": 0.835, "2": 0.725, "3": 0.808, "4": 0.739, "5": 0.721, "6": 0.769}, "thermal_diffusivity_at_300_k_mm2_per_s": 0.335, "by_temperature_w_per_m_k": {"100 K": 0.386, "150 K": 0.53, "200 K": 0.635, "250 K": 0.711, "300 K": 0.766, "400 K": 0.836, "500 K": 0.876, "600 K": 0.9}, "notes_on_the_results": {"cautions": ["In cell 3, some interpolated modes away from Γ are imaginary, and are left out."]}}, "minimum_thermal_conductivity": {"method": "Cahill and Pohl's formula, for comparison, with the speeds of sound from Voigt's averages of VASP's r²SCAN+rVV10 elastic constants. For those a learned potential proposed how the ions follow a strain.", "known_error": "For about 75 oxides and nitrides, the value at 300 K was a median 1.0 times the measured one, and 0.7 to 1.6 for eight in ten. Such cells' Young's moduli average about a fifth under the measured ones, so the speeds are probably a tenth low.", "longitudinal_and_transverse_speeds_km_per_s": [5.17, 2.76], "at_300_k_w_per_m_k": 0.94, "at_high_temperature_w_per_m_k": 1.1}, "thermodynamics": {"method": "Our harmonic sums over the same r²SCAN+rVV10 modes of our DFT code, at constant volume.", "known_error": "They weren't checked against measurements. They leave out anharmonicity, expansion, the glass transition and the configurational entropy.", "heat_capacity_j_per_g_k": {"100 K": 0.173, "150 K": 0.258, "200 K": 0.326, "250 K": 0.378, "300 K": 0.417, "400 K": 0.468, "500 K": 0.498, "600 K": 0.517}, "vibrational_entropy_at_300_k_j_per_k_and_mole_of_atoms": 19.4, "zero_point_energy_mev_per_atom": 71.7}, "vibrations": {"method": "Our sums over the same harmonic r²SCAN+rVV10 modes and Allen–Feldman diffusivities of our DFT code, with the cells pooled. A participation ratio is 1 where all atoms share a mode's energy equally.", "known_error": "They weren't checked against measurements. In four cells of various glasses, VASP's wavenumbers agreed within about 5 cm⁻¹ (root mean square). So small a cell describes the lowest band poorly, and overstates a localised mode's participation ratio.", "columns": ["per cent of the modes", "their mean diffusivity in mm²/s", "per cent of the conductivity at 300 K", "their mean participation ratio at Γ", "per cent of the infrared intensity at Γ, by the Born charges of every cell"], "by_wavenumber_per_cm": {"0 to 50": [1.8, 0.838, 6.2, 0.11, 0.2], "50 to 100": [7.3, 0.504, 14.7, 0.21, 1.1], "100 to 150": [9.5, 0.396, 14.8, 0.25, 1.9], "150 to 200": [8.7, 0.345, 11.4, 0.33, 3.4], "200 to 250": [7.9, 0.315, 9.1, 0.41, 5.8], "250 to 300": [7.7, 0.301, 8.1, 0.4, 7.1], "300 to 350": [7.3, 0.297, 7.2, 0.39, 7.7], "350 to 400": [6.8, 0.303, 6.4, 0.36, 7.8], "400 to 450": [6.4, 0.291, 5.4, 0.34, 8.7], "450 to 500": [6.0, 0.266, 4.3, 0.31, 7.8], "500 to 550": [5.0, 0.256, 3.2, 0.29, 8.2], "550 to 600": [4.3, 0.244, 2.4, 0.25, 6.8], "600 to 650": [4.1, 0.225, 1.8, 0.25, 6.1], "650 to 700": [3.9, 0.219, 1.5, 0.23, 6.5], "700 to 750": [3.9, 0.202, 1.3, 0.19, 7.6], "750 to 800": [3.9, 0.196, 1.1, 0.17, 4.8], "800 to 850": [3.0, 0.198, 0.7, 0.14, 4.1], "850 to 900": [1.7, 0.171, 0.3, 0.09, 2.8], "900 to 950": [0.6, 0.087, 0.0, 0.03, 1.1], "950 to 1000": [0.2, 0.023, 0.0, 0.02, 0.6]}}, "dielectric_response": {"method": "Perturbation theory in r²SCAN+rVV10 by our DFT code, on a shifted 2×2×2 mesh, with the ions' part from the harmonic modes at Γ. One soft mode can dominate that part in a cell, so these are medians over every cell.", "known_error": "These weren't themselves checked against measurements. In 356 oxide cells both constants were a median 2% above those of a method in VASP, whose static constant erred by about 25% against measured oxides. That one was 1.6 to 1.8 times too high for five of nine films with much La or Zr, and only 0.4 to 0.6 of the four highest measured constants, those of Nb₂O₅, SrTa₂O₆, LaLuO₃ and a bismuth borate.", "electronic_dielectric_constant": 3.39, "static_dielectric_constant": 13.7, "mean_born_charges_e": {"Al": 2.71, "Hf": 4.45, "O": -2.14, "Sr": 2.52, "Y": 3.65}}, "run_times": ["r²SCAN+rVV10 relaxation, perturbation theory with a field and Allen–Feldman sums in our DFT code, 6 runs (96 to 103 atoms): 559 to 789 s each on 16 vCPUs (AMD EPYC)."]}